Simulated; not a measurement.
{"formula": "NbV2W3Mo6", "space_group": "Cmmm", "property": "plasma frequency and Fermi velocity", "method": {"name": "r²SCAN", "program": "The DFT code and BoltzTraP2 26.3.1", "known_error": "In our tests on 28 metals, its plasma frequencies missed the measured ones by 13% in the median and were mostly too high, most of all in the magnets Fe and FeSn, at 1.7 and 2.6 times the measured."}, "notes": ["BoltzTraP2 interpolated the bands from 9864 irreducible k-points. The sums over the Fermi surface are at 300 K, without spin–orbit coupling. The plasma frequency is Drude's, unscreened. All electrons are taken to have one mean free path λ, which isn't calculated. Correlations that make electrons heavier are left out."], "structure": {"cell": {"a": 4.462, "b": 9.414, "c": 8.848}, "sites": [["Nb", "2a", 0, 0, 0], ["V", "4i", 0, 0.3314, 0], ["W", "2d", 0, 0, 0.5], ["W", "4j", 0, 0.3334, 0.5], ["Mo", "4l", 0, 0.5, 0.2476], ["Mo", "8n", 0, 0.1682, 0.248]], "relaxed_in": "r²SCAN", "starting_structure": "a calculated one from the Alexandria database"}, "values": {"plasma_frequency_eV": 6.39, "rms_fermi_velocity_1e5_m_per_s": 7.49, "resistivity_times_mean_free_path_1e-16_ohm_m2": 9.72, "lowest_plasma_frequency_eV": 6.05, "highest_plasma_frequency_eV": 6.62, "resistivity_times_mean_free_path_along_best_axis_1e-16_ohm_m2": 8.85, "resistivity_times_mean_free_path_along_worst_axis_1e-16_ohm_m2": 11.4}, "ground_state": {"method": "r²SCAN", "program": "dft", "energy_above_hull_meV_per_atom": 51, "magnetic_order": "none"}, "notes_on_the_results": {"notes": ["The plasma frequency is 6.62 eV along a, 6.50 along b and 6.05 along c, with a root mean square of 6.39. On their own k-mesh, these sums have 0.43 states per eV and atom at the Fermi level.", "The resistivity times λ is 8.85 × 10⁻¹⁶ Ω m² along a, 9.26 along b and 11.4 along c, with a harmonic mean of 9.72."]}, "run_times": {"this_property": ["r²SCAN single point with band energies, 23 runs (12 atoms, 320 k-points): from 13 s (bands at 88 k-points) to 41 s (bands at 1,096 k-points) on 16 vCPUs, summing to 12 min.", "BoltzTraP2, band interpolation and Boltzmann transport, 4 runs (12 atoms, 10 bands): from 7 s (88 irreducible k-points) to 17 s (1,328 irreducible k-points) on 4 vCPUs (AMD EPYC), summing to 50 s.", "BoltzTraP2, band interpolation and Boltzmann transport, 2 runs (12 atoms, 10 bands): 51 s (3,645 irreducible k-points) and 5.8 min (9,864 irreducible k-points) on 32 vCPUs.", "Together these used 6.7 vCPU-hours."]}}